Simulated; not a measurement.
{"formula": "InGaP2", "space_group": "P-4m2", "property": "elastic stiffness", "method": {"name": "r²SCAN, from the stresses under strains of about 1% with the atoms relaxed, at 0 K", "program": "dft", "known_error": "In our tests of r²SCAN on semiconductors and insulators without moments, the bulk modulus was typically 6% from the measured one (167 crystals), and the shear modulus 4%, mostly too high (57)."}, "notes": ["The constants are the independent ones, in Voigt's notation, with x along a and y in the plane of a and b.", "The first three moduli are a polycrystal's, as Hill's means of Reuss's and Voigt's bounds, and they give the sound speeds and the Debye temperature. The hydrostatic bulk modulus is a single crystal's, in the limit of zero pressure. The minimum conductivity is Cahill's estimate of what vibrations alone would carry in the same solid fully disordered, at high temperature, and isn't the crystal's.", "An elastically stable crystal can still have unstable vibrations.", "The remaining notes are on the crystal's structure and ground state.", "The gap in r²SCAN is typically 20 to 30% too narrow, by our tests."], "caution": "The crystal's structure or ground state is in some doubt; see the notes after the results.", "structure": {"cell": {"a": 4.002, "c": 5.718}, "sites": [["In", "1a", 0, 0, 0], ["Ga", "1c", 0.5, 0.5, 0.5], ["P", "2g", 0, 0.5, 0.2714]], "relaxed_in": "r²SCAN", "starting_structure": "an ordered model of a disordered alloy, made by putting other elements into a structure from the Materials Project or the Crystallography Open Database and relaxing it with the learned potential PET-OMat"}, "values": {"bulk_modulus_GPa": 76.8, "shear_modulus_GPa": 43.5, "young_modulus_GPa": 110, "poisson_ratio": 0.26, "elastically_stable": true, "elastic_constants_GPa": {"C11": 142, "C12": 29.1, "C13": 57.1, "C33": 119, "C44": 55.9, "C66": 29.2}, "density_g_per_cm3": 4.47, "hydrostatic_bulk_modulus_GPa": 76.8, "bulk_modulus_bounds_GPa": [76.8, 76.8], "shear_modulus_bounds_GPa": [41.4, 45.6], "universal_anisotropy_index": 0.51, "bulk_over_shear_modulus": 1.76, "young_moduli_along_x_y_z_GPa": [115, 115, 81.4], "linear_compressibilities_along_x_y_z_per_TPa": [4.46, 4.46, 4.11], "longitudinal_sound_speed_km_per_s": 5.49, "transverse_sound_speed_km_per_s": 3.12, "mean_sound_speed_km_per_s": 3.47, "debye_temperature_K": 364, "minimum_lattice_thermal_conductivity_W_per_m_K": 0.81}, "ground_state": {"method": "r²SCAN", "program": "dft", "energy_above_hull_meV_per_atom": 29, "magnetic_order": "none"}, "notes_on_the_results": {"notes": ["The remaining notes are on the crystal's structure and ground state.", "Another structure of this formula, one from Alexandria in space group I-42d, lies 17 meV per atom below the crystal."]}, "run_times": {"this_property": ["r²SCAN relaxation in a fixed cell for the elastic constants, 4 runs (4 atoms, 245 k-points): from 9 s (3 steps) to 14 s (4 steps) on 4 vCPUs (AMD EPYC), summing to 46 s."]}}